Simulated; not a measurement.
{"formula": "BP", "crystal": "BP", "space_group": "F-43m", "property": "how much a point defect lowers the lattice thermal conductivity", "of": {"defect": "Sb on B's site", "site": "4a (0, 0, 0)", "charge": 2, "unpaired_electrons": 0, "guest's_distance_from_that_site_in_r²SCAN_Å": 0.01, "masses_amu": {"Sb": 121.8, "B": 10.8}, "1e20_per_cm3_as_percent_of_the_atoms": 0.12}, "series": ["Defects on B's site in BP, at a charge of +2, as scatterers of heat", "Sb on B's site in BP, at each charge, as a scatterer of heat", "Sb on B's site in different crystals, at a charge of +2, as a scatterer of heat"], "method": {"programs": "VASP 6.6.1 for the forces, phono3py 4.13 for three-phonon scattering and the Boltzmann equation, FourPhonon 1.3 for four-phonon scattering, and our own scripts for the sum over the three lowest branches, isotope scattering (by Tamura's formula), relaxations, force constants and T-matrix", "steps": ["The defect's spin and starting structure were taken from a separate search of ours in VASP, among several structures. By that search's energies in r²SCAN, set against HSE06's band edges, this is its stable charge for Fermi levels from 0 to 1.09 eV above the valence-band top, in a gap of 1.96 eV.", "It was relaxed in r²SCAN in supercells of 64 and 216 sites, and from r²SCAN's structure in HSE06 and in PBEsol in 64, each at that method's own lattice constants, in a uniform background charge. Since one k-point can distort a defect in the small supercell, r²SCAN relaxed it there with 4 symmetric ones, and the force that one alone then leaves was taken out of the other two methods' relaxations. Its distances and stretching constants are given for the large supercell in r²SCAN, and for the small one in the other two.", "In each of those, force constants were calculated for the guest and its first neighbours, and for any far-moved or spin-bearing atoms and their neighbours, by moves of ±0.02 Å, with symmetry used for equivalent atoms. HSE06 and PBEsol take the change from the small supercell to the large one from r²SCAN. Further out, to about 9 Å, the change in the force constants comes from the defect's strain and the pure crystal's third-order constants.", "Each phonon's rate of scattering is the T-matrix's, which holds to all orders for one defect in an endless crystal (after Mingo and others, 2010). It's averaged over the defect's orientations, multiplied by the concentration, and added to the phonon's other rates. A rate that is given for a frequency is a weighted mean over the phonons within about 12% of it, each scaled to it as the fourth power (or within about 20% and as the square, for the pure crystal's). So near a sharp resonance it can be far from the rate at that very frequency. Mass and bonds interfere, so their separate parts don't add up to the whole. A resonance here is a frequency at which one scattering channel's phase shift rises through an odd multiple of π/2, where that channel scatters as strongly as it can. It may be sharp or very broad, and is counted only if the shift goes on by at least 0.1π before it falls back. The shifts are found with the crystal's spectrum smoothed over about 0.2% of its highest frequency, so a resonance that needs a sharper feature of that spectrum, such as a flat band's edge, isn't counted. In 200 tests on coarser grids of frequencies and wavevectors, 96% gave the same result within 3%. In the others the lowest resonance moved by up to 60%, or was found on only one grid.", "The pure crystal was relaxed in each method, at 0 K and with no thermal expansion. HSE06's was relaxed in r²SCAN with the hybrid's change in the forces and stress added, as found in a supercell of 64 atoms.", "Its harmonic force constants come from moving each atom by ±0.02 Å, in r²SCAN in a supercell of 216 atoms. HSE06's and PBEsol's are those, plus the method's own difference from r²SCAN in 64 atoms. Each supercell has one k-point, away from Γ, and a cutoff of 420 eV. The dipoles' long-range part has VASP's Born charges in PBEsol, and the electronic permittivity in r²SCAN from our DFT code.", "Its third- and fourth-order constants were fitted to the forces in small, randomly shaken supercells, in r²SCAN and in PBEsol. HSE06 has no fit of its own. It takes r²SCAN's, with the third order multiplied by 1.04, the ratio of the two methods' cubic forces in one shaken supercell.", "The conductivity is the lattice's alone, with three-phonon, four-phonon and natural isotope scattering, and is a mean over directions unless one is named. Relaxation times were summed over a mesh of 29,791 wavevectors, except in the three lowest branches, which our own script summed over 6,000 distinct ones that crowd towards Γ. There the three- and four-phonon rates are interpolated, with the three-phonon ones near Γ calculated on meshes two and four times as fine. For longer waves than were calculated, both are taken to fall as the square of the frequency. What the full solution of the Boltzmann equation adds to the relaxation times' result was taken from a mesh of 9,261 wavevectors, and the tunnelling between branches was added."], "known_error": "This method missed our pass mark against measurements at 300 K. For 11 impurities that give few free carriers, r²SCAN's added thermal resistivity is typically off by a factor of 1.6, either way, where the mark was 1.5. The worst three are off by 2.5 to 3, and the conductivity itself typically by 22%. Of 21 pairs of their samples that differ clearly, 15 are in the right order. A twelfth impurity gave no result. It's much worse for dopants that give free carriers. For five in Si, 3C-SiC and GaN, the measured added resistivity is typically four times r²SCAN's, and can be far more, probably because the carriers' own scattering is left out. So these values aren't those of a crystal with that many free carriers. The change in the force constants is cut off beyond the nearest atoms, in every method alike. Against r²SCAN's own forces for a frozen sound wave, on ten dopants, that put the bonds' part of the scattering off by about 10% in the middle of the acoustic band, and by a typical factor of 1.5 (2.7 at worst) at the lowest frequencies tested, either way. Against published calculations of 12 defects, r²SCAN's added resistivity is within 40% for nine. For three shallow dopants it's about two to four times smaller than theirs, which we haven't explained."}, "results": {"r²SCAN": {"mean_conductivity_at_300_K_without_free_carriers_W_per_m_K": {"pure": 452, "1e17 per cm³": 444, "1e18 per cm³": 405, "1e19 per cm³": 295, "1e20 per cm³": 133, "1e21 per cm³": 39.8}, "defects_per_cm3_that_lower_it_by": {"a tenth": 9.4e+17, "half": 2.6e+19}, "with_1e20_defects_per_cm3": {"fall_at_300_K_percent": 71, "added_thermal_resistivity_at_300_K_m_K_per_kW": 5.3, "conductivity_at_300_K_with_part_of_the_scattering_W_per_m_K": {"the change of mass alone": 133, "the change of the bonds alone": 262}, "other_conductivities_W_per_m_K": {"at 200 K": {"pure": 903, "with_defects": 193}, "at 400 K": {"pure": 297, "with_defects": 105}, "at 600 K": {"pure": 177, "with_defects": 77.3}, "with boundaries that limit free paths to 20 nm, at 300 K": {"pure": 34.1, "with_defects": 26.3}, "with boundaries that limit free paths to 100 nm, at 300 K": {"pure": 105, "with_defects": 56.4}, "with boundaries that limit free paths to 1000 nm, at 300 K": {"pure": 272, "with_defects": 87.1}}, "below_which_half_of_the_heat_is_carried_by_relaxation_times_at_300_K": {"frequency_THz": {"pure": 5.7}, "free_path_nm": {"pure": 540}}, "mean_scattering_rates_of_phonons_at_300_K_per_ns": {"1.5 THz": {"by_the_defects": 0.61, "by_their_mass_alone": 0.54, "by_their_bonds_alone": 0.028, "in_the_pure_crystal": 2.3}, "2 THz": {"by_the_defects": 2.6, "by_their_mass_alone": 2.1, "by_their_bonds_alone": 0.091, "in_the_pure_crystal": 4.8}, "3 THz": {"by_the_defects": 44, "by_their_mass_alone": 22, "by_their_bonds_alone": 0.52, "in_the_pure_crystal": 7.2}, "4 THz": {"by_the_defects": 690, "by_their_mass_alone": 310, "by_their_bonds_alone": 2.0, "in_the_pure_crystal": 6.8}, "6 THz": {"by_the_defects": 66, "by_their_mass_alone": 120, "by_their_bonds_alone": 29, "in_the_pure_crystal": 15}, "8 THz": {"by_the_defects": 110, "by_their_mass_alone": 76, "by_their_bonds_alone": 120, "in_the_pure_crystal": 36}}}, "lowest_resonance": {"frequency_THz": 3.9}, "the_guest's_neighbours": [{"to": "4 P", "distance_Å": 2.34, "stretching_constant_eV_per_Å2": 15.3}], "B's_neighbours_in_the_pure_crystal": [{"to": "4 P", "distance_Å": 1.96, "stretching_constant_eV_per_Å2": 9.3}], "principal_stiffnesses_against_moving_that_atom_alone_eV_per_Å2": {"Sb": [24.0, 24.0, 24.0], "B in the pure crystal": [19.9, 19.9, 19.9]}}, "HSE06": {"mean_conductivity_at_300_K_without_free_carriers_W_per_m_K": {"pure": 513, "1e17 per cm³": 505, "1e18 per cm³": 462, "1e19 per cm³": 333, "1e20 per cm³": 145, "1e21 per cm³": 43.1}, "defects_per_cm3_that_lower_it_by": {"a tenth": 1e+18, "half": 2.5e+19}, "with_1e20_defects_per_cm3": {"fall_at_300_K_percent": 72, "added_thermal_resistivity_at_300_K_m_K_per_kW": 4.9, "conductivity_at_300_K_with_part_of_the_scattering_W_per_m_K": {"the change of mass alone": 144, "the change of the bonds alone": 284}, "other_conductivities_W_per_m_K": {"at 200 K": {"pure": 1010, "with_defects": 209}, "at 400 K": {"pure": 339, "with_defects": 116}, "at 600 K": {"pure": 202, "with_defects": 85.6}, "with boundaries that limit free paths to 20 nm, at 300 K": {"pure": 35.3, "with_defects": 27.3}, "with boundaries that limit free paths to 100 nm, at 300 K": {"pure": 112, "with_defects": 59.5}, "with boundaries that limit free paths to 1000 nm, at 300 K": {"pure": 305, "with_defects": 93.4}}, "below_which_half_of_the_heat_is_carried_by_relaxation_times_at_300_K": {"frequency_THz": {"pure": 5.9}, "free_path_nm": {"pure": 550}}, "mean_scattering_rates_of_phonons_at_300_K_per_ns": {"1.5 THz": {"by_the_defects": 0.6, "by_their_mass_alone": 0.53, "by_their_bonds_alone": 0.027, "in_the_pure_crystal": 2.2}, "2 THz": {"by_the_defects": 2.5, "by_their_mass_alone": 2.0, "by_their_bonds_alone": 0.089, "in_the_pure_crystal": 4.2}, "3 THz": {"by_the_defects": 43, "by_their_mass_alone": 21, "by_their_bonds_alone": 0.51, "in_the_pure_crystal": 6.2}, "4 THz": {"by_the_defects": 690, "by_their_mass_alone": 290, "by_their_bonds_alone": 2.0, "in_the_pure_crystal": 6.6}, "6 THz": {"by_the_defects": 65, "by_their_mass_alone": 120, "by_their_bonds_alone": 29, "in_the_pure_crystal": 12}, "8 THz": {"by_the_defects": 110, "by_their_mass_alone": 76, "by_their_bonds_alone": 120, "in_the_pure_crystal": 32}}}, "lowest_resonance": {"frequency_THz": 3.9}, "the_guest's_neighbours": [{"to": "4 P", "distance_Å": 2.32, "stretching_constant_eV_per_Å2": 16.7}], "B's_neighbours_in_the_pure_crystal": [{"to": "4 P", "distance_Å": 1.96, "stretching_constant_eV_per_Å2": 10.1}], "principal_stiffnesses_against_moving_that_atom_alone_eV_per_Å2": {"Sb": [24.9, 24.9, 24.9], "B in the pure crystal": [21.0, 21.0, 21.0]}}, "PBEsol": {"mean_conductivity_at_300_K_without_free_carriers_W_per_m_K": {"pure": 475, "1e17 per cm³": 468, "1e18 per cm³": 429, "1e19 per cm³": 311, "1e20 per cm³": 137, "1e21 per cm³": 41.2}, "defects_per_cm3_that_lower_it_by": {"a tenth": 1e+18, "half": 2.6e+19}, "with_1e20_defects_per_cm3": {"fall_at_300_K_percent": 71, "added_thermal_resistivity_at_300_K_m_K_per_kW": 5.2, "conductivity_at_300_K_with_part_of_the_scattering_W_per_m_K": {"the change of mass alone": 135, "the change of the bonds alone": 257}, "other_conductivities_W_per_m_K": {"at 200 K": {"pure": 938, "with_defects": 199}, "at 400 K": {"pure": 314, "with_defects": 108}, "at 600 K": {"pure": 187, "with_defects": 79.9}, "with boundaries that limit free paths to 20 nm, at 300 K": {"pure": 33.5, "with_defects": 26.0}, "with boundaries that limit free paths to 100 nm, at 300 K": {"pure": 104, "with_defects": 56.4}, "with boundaries that limit free paths to 1000 nm, at 300 K": {"pure": 280, "with_defects": 88.6}}, "below_which_half_of_the_heat_is_carried_by_relaxation_times_at_300_K": {"frequency_THz": {"pure": 5.5}, "free_path_nm": {"pure": 600}}, "mean_scattering_rates_of_phonons_at_300_K_per_ns": {"1.5 THz": {"by_the_defects": 0.72, "by_their_mass_alone": 0.61, "by_their_bonds_alone": 0.035, "in_the_pure_crystal": 2.5}, "2 THz": {"by_the_defects": 3.2, "by_their_mass_alone": 2.4, "by_their_bonds_alone": 0.12, "in_the_pure_crystal": 4.5}, "3 THz": {"by_the_defects": 93, "by_their_mass_alone": 28, "by_their_bonds_alone": 0.68, "in_the_pure_crystal": 5.9}, "4 THz": {"by_the_defects": 360, "by_their_mass_alone": 400, "by_their_bonds_alone": 2.8, "in_the_pure_crystal": 6.4}, "6 THz": {"by_the_defects": 64, "by_their_mass_alone": 94, "by_their_bonds_alone": 74, "in_the_pure_crystal": 13}, "8 THz": {"by_the_defects": 110, "by_their_mass_alone": 70, "by_their_bonds_alone": 120, "in_the_pure_crystal": 41}}}, "lowest_resonance": {"frequency_THz": 3.6}, "the_guest's_neighbours": [{"to": "4 P", "distance_Å": 2.34, "stretching_constant_eV_per_Å2": 15.4}], "B's_neighbours_in_the_pure_crystal": [{"to": "4 P", "distance_Å": 1.96, "stretching_constant_eV_per_Å2": 9.5}], "principal_stiffnesses_against_moving_that_atom_alone_eV_per_Å2": {"Sb": [22.6, 22.6, 22.6], "B in the pure crystal": [19.6, 19.6, 19.6]}}}, "agreement": "At 300 K, 1e20 of these defects per cm³ lower the mean conductivity by 71% in r²SCAN, 72% in HSE06 and 71% in PBEsol. So the methods agree closely on the added resistivity, whose largest value is 1.07 times the smallest. Beside that of the B that it replaces, the guest's mean stiffness is 21% higher in r²SCAN, 19% higher in HSE06 and 15% higher in PBEsol. In every method the change of mass alone scatters more than that of the bonds. The lowest resonance is at 3.9 THz in r²SCAN, 3.9 THz in HSE06 and 3.6 THz in PBEsol.", "structure": {"host": {"cell_in_Å": {"r²SCAN": {"a": 4.532}, "HSE06": {"a": 4.516}, "PBEsol": {"a": 4.521}}, "sites_in_r²SCAN": [["B", "4a", 0.0, 0.0, 0.0], ["P", "4c", 0.25, 0.25, 0.25]], "starting_structure": "a measured one from the Crystallography Open Database"}, "the_guest's_place_in_r²SCAN_as_fractions_of_the_cell": [0.999, 0.999, 0.001], "nearby_atoms_in_r²SCAN_in_Å_from_the_guest_with_x_along_a_and_y_in_the_plane_of_a_and_b": [["Sb", 0.0, 0.0, 0.0], ["P", 1.36, 1.36, 1.34], ["P", -1.35, -1.35, 1.35], ["P", -1.34, 1.36, -1.36], ["P", 1.36, -1.34, -1.36], ["B", -2.33, -2.33, -0.01], ["B", -2.32, 0.0, -2.33], ["B", 2.33, 0.0, 2.32], ["B", 0.01, -2.33, 2.33], ["B", 2.33, -2.32, 0.0], ["B", 0.0, -2.32, -2.33], ["B", -2.32, 2.33, 0.0], ["B", -2.33, 0.01, 2.33], ["B", 0.0, 2.33, 2.32], ["B", 2.33, 2.33, -0.01], ["B", 0.01, 2.33, -2.33], ["B", 2.33, 0.01, -2.33]]}, "notes": {"on all the methods": ["These values are for this defect alone, spread at random, with no clusters or precipitates. The higher concentrations may be far more than the crystal can dissolve.", "A charged defect comes with free carriers or with other defects that balance its charge, and their own scattering is left out, as is any heat that carriers conduct. For a shallow dopant, the free carriers can scatter more than the dopant does.", "Spin–orbit coupling is left out.", "In r²SCAN, the added resistivity at 1e20 per cm³ changes by 0.36% without the finest mesh of wavevectors, by relaxation times.", "In the small supercell, one k-point leaves a force of up to 0.22 eV/Å in r²SCAN on the structure that was relaxed with several. So the defect feels its periodic images strongly there, and the other methods' differences from r²SCAN are less sure.", "The pure crystal's own force constants and scattering rates were calculated once beforehand, in 77 core-hours, which the runs below leave out.", "VASP prints its BRMIX warning once in a charged cell's first, rough run, since that starts from neutral atoms' density. That one is harmless."]}, "run_times": ["r²SCAN relaxation in VASP (64 atoms): 203 s on 32 vCPUs (AMD EPYC).", "r²SCAN relaxation in VASP, 2 runs (64 to 216 atoms): 33 to 651 s each on 16 vCPUs (AMD EPYC, Intel Xeon).", "r²SCAN force constants in VASP, 4 runs (64 to 216 atoms): 293 to 1,338 s each on 16 vCPUs (AMD EPYC).", "the change in the force constants, and the supercell's stability, 4 runs: 2 to 3 s each on 4 vCPUs (AMD EPYC).", "the T-matrix, and the Boltzmann equation in phono3py, 3 runs: 305 to 423 s each on 16 vCPUs (AMD EPYC, Intel Xeon).", "the scattering's phase shifts, for any resonances, 3 runs: 75 to 98 s each on 16 vCPUs (AMD EPYC, Intel Xeon).", "HSE06 relaxation in VASP (64 atoms): 176 s on 16 vCPUs (AMD EPYC).", "HSE06 force constants in VASP (64 atoms): 1,112 s on 16 vCPUs (AMD EPYC).", "PBEsol relaxation in VASP (64 atoms): 38 s on 16 vCPUs (AMD EPYC).", "PBEsol force constants in VASP (64 atoms): 173 s on 16 vCPUs (AMD EPYC)."]}